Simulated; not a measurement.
{"formula": "SrCu2O4", "space_group": "I4_1/a", "property": "infrared spectrum", "method": {"name": "r²SCAN, from the harmonic vibrations at Γ and the Born charges", "program": "dft", "known_error": "In our tests of r²SCAN on 200 measured infrared and Raman lines of 41 crystals, half of the frequencies were within 1.6% and nine in ten within 7%, soft ones worst, but no intensity was compared with a measurement."}, "notes": ["By symmetry, the optical modes are 3Ag + 4Bg + 4Eg, seen in Raman spectra alone; 6Au + 6Eu, seen in infrared spectra alone; and 6Bu, seen in neither.", "The lines are at their harmonic, transverse frequencies. Stability away from Γ wasn't calculated. Only some are described one by one, mostly the strongest. Intensities are areas, averaged over directions and for a mole of the formula as it's written. A relative one has the largest as 100, and is null where symmetry forbids the line. Brackets give the direction of the field that is absorbed. Only the main shares of the kinetic energy are given. A line with no motion named may still stretch bonds.", "The remaining notes are on the crystal's structure and ground state.", "In our tests on oxides and fluorides of Cu or Ag that is beyond divalent, the gap in r²SCAN was typically 45 to 65% narrower than HSE06's, which may itself be too wide."], "values": {"infrared_active_lines": 12, "strongest_line_cm-1": 641, "its_intensity_km_per_mol": 837, "total_intensity_km_per_mol": 2528, "highest_polar_longitudinal_frequency_cm-1": 682, "lines": [{"frequency_cm-1": 143, "symmetry": "Au (∥ c)", "relative_intensity": 7, "raman_active": false, "kinetic_energy": "Cu 49%, Sr 39%"}, {"frequency_cm-1": 155, "symmetry": "Eu (⊥ c)", "relative_intensity": 16, "raman_active": false, "kinetic_energy": "Sr 63%, Cu 32%"}, {"frequency_cm-1": 284, "symmetry": "Eu (⊥ c)", "relative_intensity": 11, "raman_active": false, "kinetic_energy": "Cu 65%, O 29%"}, {"frequency_cm-1": 347, "symmetry": "Eu (⊥ c)", "relative_intensity": 14, "raman_active": false, "kinetic_energy": "O 81%, Cu 19%"}, {"frequency_cm-1": 389, "symmetry": "Au (∥ c)", "relative_intensity": 14, "raman_active": false, "kinetic_energy": "O 81%, Cu 19%"}, {"frequency_cm-1": 568, "symmetry": "Eu (⊥ c)", "relative_intensity": 60, "raman_active": false, "kinetic_energy": "O 72%, Cu 28%", "motion": "stretches Cu–O"}, {"frequency_cm-1": 595, "symmetry": "Au (∥ c)", "relative_intensity": 4, "raman_active": false, "kinetic_energy": "O 67%, Cu 33%", "motion": "stretches Cu–O"}, {"frequency_cm-1": 641, "symmetry": "Au (∥ c)", "relative_intensity": 100, "raman_active": false, "kinetic_energy": "O 75%, Cu 25%", "motion": "stretches Cu–O"}, {"frequency_cm-1": 655, "symmetry": "Eu (⊥ c)", "relative_intensity": 73, "raman_active": false, "kinetic_energy": "O 77%, Cu 23%", "motion": "stretches Cu–O"}, {"frequency_cm-1": 678, "symmetry": "Bu", "relative_intensity": null, "raman_active": false, "kinetic_energy": "O 85%, Cu 15%", "motion": "stretches Cu–O"}], "all_absorbing_lines_cm-1": [143, 155, 188, 192, 202, 284, 347, 389, 568, 595, 641, 655], "their_relative_intensities": [7, 16, 2, 0, 1, 11, 14, 14, 60, 4, 100, 73]}, "structure": {"origin_choice": 2, "cell": {"a": 5.954, "c": 9.463}, "sites": [["Sr", "4a", 0, 0.25, 0.125], ["Cu", "8d", 0, 0, 0.5], ["O", "16f", 0.1425, 0.0103, 0.3282]], "relaxed_in": "r²SCAN", "starting_structure": "a calculated one, made by putting other elements into a structure from the Materials Project or the Crystallography Open Database and relaxing it with the learned potential PET-OMat"}, "ground_state": {"method": "r²SCAN", "program": "dft", "energy_above_hull_meV_per_atom": 0, "magnetic_order": "none"}, "notes_on_the_results": {"notes": ["The Born charges, as means over directions and each element's atoms, are 2.55 for Sr, 1.69 for Cu and −1.48 for O."]}, "run_times": {"this_property": ["r²SCAN DFPT Γ-point phonons, permittivity and Born charges with their ground state (14 atoms, 128 k-points, 128-point k-mesh for the field's response in a reduced basis): 11 min on 16 vCPUs (Intel Xeon)."]}}